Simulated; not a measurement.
{"formula": "C24H44N2O4", "space_group": "P-1", "property": "orbital make-up of the electronic states", "method": {"name": "r²SCAN+rVV10, with Löwdin's projections of the states", "program": "our DFT code", "known_error": "In our tests on 61 crystals, our DFT code and VASP agreed within 0.05 eV on a centre and 1 point on a share nine times in ten, but another choice of orbitals often changes a share by 10 to 60% of itself, and typically moves a centre by 0.1 eV, or by 0.3 for an early metal's d and 0.7 for a metal's p."}, "notes": ["Our DFT code projects the states on free atoms' orbitals, made orthogonal by Löwdin's method, and our own script averages over energy, so counts and shares are approximate.", "A shell's centre is the mean energy of the middle 80% of its filled states, over all its element's atoms, and its marks are the means around their 10% and 90% points. Its count includes its share of the bonds, so a formally empty shell has one too.", "What a shell has below the lowest energy that is counted, as in the 2s bands of N, O and F, is left out, so its count can be short.", "Energies are from the valence-band top, and states are counted down to −12 eV. A shell may have gaps between its marks, so its centre is a mean and needn't be a level. Weight in a distant band can pull a mark far out, and the centre too.", "The shares of the highest filled and the lowest empty state are means over any states that are degenerate with them. Those within 0.3 eV can differ, since a flatter band nearby can outweigh that state.", "The rest of the states lies in shells that aren't named, such as most elements' outer s, or in no orbital, as between the atoms.", "The remaining notes are on the crystal's structure and ground state.", "In a crystal of molecules, the gap in r²SCAN+rVV10 was typically 35 to 45% narrower than by G₀W₀ in our tests."], "values": {"filled_shells": {"C 2p": {"electrons_per_atom": 3.0, "centre_eV": -3.73, "lower_mark_eV": -8.0, "upper_mark_eV": -1.0}, "H 1s": {"electrons_per_atom": 0.7, "centre_eV": -4.05, "lower_mark_eV": -9.0, "upper_mark_eV": -1.1}, "O 2p": {"electrons_per_atom": 4.7, "centre_eV": -3.03, "lower_mark_eV": -7.3, "upper_mark_eV": -0.1}, "N 2p": {"electrons_per_atom": 3.6, "centre_eV": -4.12, "lower_mark_eV": -9.9, "upper_mark_eV": -0.7}}, "shares_within_0.3_eV_of_the_valence_band_top_percent": {"O 2p": 68, "C 2p": 15, "N 2p": 10, "H 1s": 3, "the rest": 4}, "shares_within_0.3_eV_of_the_conduction_band_bottom_percent": {"N 2p": 54, "C 2p": 41, "the rest": 4}, "shares_of_the_highest_filled_state_percent": {"O 2p": 78, "C 2p": 14, "N 2p": 3, "H 1s": 2, "the rest": 3}, "shares_of_the_lowest_empty_state_percent": {"N 2p": 53, "C 2p": 41, "O 2p": 1, "the rest": 4}}, "structure": {"cell": {"a": 5.391, "b": 6.756, "c": 17.218, "alpha": 77.04, "beta": 81.94, "gamma": 75.21}, "sites": [["C", "2i", 0.0462, 0.3076, 0.485], ["C", "2i", 0.1206, 0.6541, 0.2567], ["C", "2i", 0.1341, 0.44, 0.2397], ["C", "2i", 0.1267, 0.2579, 0.6952], ["C", "2i", 0.1278, 0.0437, 0.6812], ["C", "2i", 0.1516, 0.2399, 0.9534], ["C", "2i", 0.184, 0.6067, 0.4747], ["C", "2i", 0.3722, 0.3622, 0.1857], ["C", "2i", 0.3615, 0.9447, 0.6328], ["C", "2i", 0.3843, 0.1469, 0.1699], ["C", "2i", 0.3851, 0.1481, 0.9011], ["C", "2i", 0.3859, 0.9339, 0.8862], ["H", "2i", 0.0267, 0.7406, 0.074], ["H", "2i", 0.0423, 0.9526, 0.3479], ["H", "2i", 0.0391, 0.5541, 0.7885], ["H", "2i", 0.0877, 0.1527, 0.4714], ["H", "2i", 0.1397, 0.7643, 0.2], ["H", "2i", 0.1289, 0.3271, 0.2963], ["H", "2i", 0.1126, 0.934, 0.7382], ["H", "2i", 0.1508, 0.3647, 0.6382], ["H", "2i", 0.137, 0.1391, 0.0123], ["H", "2i", 0.1605, 0.3931, 0.9622], ["H", "2i", 0.2064, 0.1519, 0.1445], ["H", "2i", 0.2062, 0.9423, 0.8611], ["H", "2i", 0.2871, 0.6459, 0.2885], ["H", "2i", 0.2933, 0.2473, 0.7269], ["H", "2i", 0.3314, 0.6942, 0.4532], ["H", "2i", 0.3746, 0.4736, 0.1285], ["H", "2i", 0.3856, 0.0352, 0.227], ["H", "2i", 0.3961, 0.2559, 0.8435], ["H", "2i", 0.3861, 0.8219, 0.9433], ["H", "2i", 0.4385, 0.8631, 0.0717], ["H", "2i", 0.4544, 0.6409, 0.7869], ["H", "2i", 0.4876, 0.3038, 0.4099], ["O", "2i", 0.3491, 0.7593, 0.6223], ["O", "2i", 0.4561, 0.9763, 0.394], ["N", "2i", 0.2284, 0.4144, 0.4601]], "relaxed_in": "r²SCAN+rVV10", "starting_structure": "a measured one from the Crystallography Open Database"}, "ground_state": {"method": "r²SCAN+rVV10", "program": "our DFT code", "energy_above_hull_meV_per_atom": 87, "magnetic_order": "none"}, "notes_on_the_results": {"notes": ["The remaining notes are on the crystal's structure and ground state.", "Its volume ends 9% smaller than in the measured structure from which it began. The calculation leaves out thermal and zero-point expansion."]}, "run_times": {"this_property": ["Our DFT code, r²SCAN+rVV10 single point with density of states (74 atoms, 60 k-points, 396-point k-mesh for the density of states): 2.5 min on 16 vCPUs (AMD EPYC)."]}}